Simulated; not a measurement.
{"material": "amorphous Si₅₆B₂₅Ge₁₀Li₉ oxide", "nominal_atomic_percent": {"B": 9.12, "Ge": 3.65, "Li": 3.28, "O": 63.5, "Si": 20.44}, "how_its_cells_were_made": "The learned potential PET-MAD-S 1.6 cooled 6 melts of about 100 atoms (starting temperature 4100 to 4500 K) at 110 to 120 K/ps, with its pressure corrected to DFT's, to 45% of their starting temperature, and then to 300 K in a few ps. VASP, in r²SCAN+rVV10 without spin, then relaxed each glass's atoms and volume at 0 K. Springs kept the hot anions from pairing. So fast a quench leaves more disorder than a real glass has, and the composition may really crystallise or unmix.", "cell": "Number 6 of 6. One cell's values scatter about the glass's.", "atoms_in_the_cell": {"B": 9, "Ge": 4, "Li": 3, "O": 63, "Si": 20}, "structure": {"method": "A learned potential's quench, last relaxed in r²SCAN+rVV10 by our DFT code.", "cubic_cell_side_angstrom": 11.151, "positions_angstrom": {"B": [[8.05, 9.12, 7.87], [2.0, 5.57, 10.63], [0.69, 7.44, 2.73], [4.37, 7.67, 4.95], [3.57, 8.9, 8.82], [10.32, 9.22, 3.36], [9.61, 5.18, 2.22], [7.91, 9.55, 10.46], [10.55, 9.02, 7.8]], "Ge": [[7.76, 0.11, 5.92], [5.74, 7.6, 7.38], [3.93, 2.02, 2.71], [6.46, 7.59, 0.59]], "Li": [[10.2, 9.82, 10.05], [10.8, 6.9, 9.55], [1.23, 10.12, 9.01]], "O": [[1.5, 5.04, 4.5], [2.0, 5.9, 6.91], [4.68, 3.5, 3.27], [2.3, 6.69, 0.17], [9.32, 5.51, 9.4], [8.95, 6.24, 2.77], [0.25, 0.05, 10.12], [3.06, 8.88, 10.09], [6.54, 4.14, 5.19], [7.59, 0.38, 1.79], [10.34, 4.34, 3.06], [8.87, 9.8, 0.31], [7.22, 7.96, 8.13], [1.24, 5.75, 9.47], [3.38, 3.89, 5.95], [7.05, 1.6, 6.55], [9.33, 8.74, 7.29], [0.19, 9.96, 7.1], [7.69, 3.78, 10.53], [10.97, 4.65, 7.59], [10.27, 0.62, 1.34], [9.49, 0.3, 5.74], [7.32, 10.0, 6.98], [2.78, 1.67, 3.96], [6.75, 7.64, 2.32], [3.2, 2.13, 1.12], [5.94, 5.88, 7.03], [2.85, 1.45, 7.25], [9.54, 4.93, 0.86], [10.86, 8.34, 2.45], [11.07, 8.57, 8.96], [2.37, 10.33, 3.31], [5.12, 0.27, 7.74], [7.01, 11.11, 4.35], [3.18, 8.82, 1.44], [3.8, 6.41, 5.06], [4.22, 8.41, 3.81], [3.06, 9.94, 8.05], [8.5, 5.24, 6.75], [6.69, 9.07, 10.85], [0.89, 0.38, 5.16], [8.35, 9.77, 9.21], [2.33, 3.71, 8.29], [9.35, 1.72, 10.39], [5.14, 8.27, 5.89], [9.29, 9.99, 2.96], [4.4, 7.9, 8.47], [7.08, 2.43, 3.31], [7.28, 6.59, 4.79], [4.83, 7.15, 0.22], [1.79, 7.77, 3.44], [6.91, 1.66, 9.19], [2.38, 4.34, 11.03], [8.88, 3.17, 8.28], [4.97, 2.87, 7.79], [3.45, 10.79, 5.6], [6.69, 5.02, 2.74], [1.61, 3.71, 2.28], [0.65, 2.41, 0.16], [10.77, 9.3, 4.63], [0.59, 6.17, 2.26], [5.14, 0.76, 2.64], [7.51, 6.39, 11.07]], "Si": [[9.01, 10.8, 1.6], [1.93, 3.11, 0.82], [6.04, 1.62, 7.82], [10.84, 10.56, 5.67], [3.41, 2.99, 7.3], [8.48, 5.16, 10.8], [2.91, 8.85, 3.02], [10.78, 1.17, 11.02], [6.71, 0.87, 3.05], [2.36, 0.22, 4.53], [7.41, 6.42, 3.18], [0.75, 4.78, 3.1], [7.09, 5.45, 5.97], [1.34, 4.96, 8.04], [6.23, 3.76, 3.65], [3.64, 0.02, 7.15], [9.39, 4.65, 7.96], [2.71, 5.33, 5.55], [3.39, 7.88, 0.17], [8.21, 2.52, 9.62]]}}, "density": {"method": "The volume that VASP's r²SCAN+rVV10 gave after the learned potential's quench.", "known_error": "It was 4% from the measured density (root mean square) in 45 oxide glasses and dense films.", "g_per_cm3": 2.37}, "thermal_conductivity": {"method": "Calculated by the harmonic theory of Allen and Feldman, in r²SCAN+rVV10 without spin, by our plane-wave PAW DFT code. That relaxed the cell's atoms again at its volume, to 0.003 eV/Å, and found its force constants by perturbation theory, at 500 eV and Γ. They were interpolated to 4×4×4 wavevectors, with the long-ranged forces of the Born charges. A mode's diffusivity sums its couplings to the others by the heat flux, and we gave that sum's delta function a Gaussian's standard deviation of 1.6 meV, which is four spacings of the lower half of the modes. The modes have Bose–Einstein statistics, and the structure is frozen at every temperature. Anharmonicity, the long free paths of sound waves, any electrons' heat and a film's interfaces are left out.", "known_error": "It usually reads low, and it failed its check on films. For about 55 bulk oxide glasses at room temperature, it gave a median 0.8 of the measured value, and 0.65 to 1.1 for eight in ten. About a quarter of those were measured as diffusivities, which we multiplied by our own heat capacities. For 19 oxide and nitride films the median was 0.8 too, but that range was 0.5 to 1.6, and it predicted the changes between one laboratory's films no better than assuming none. In–Zn and In–Ga–Zn oxides read 0.45 to 0.75, and no oxide of Hf or Zr could be checked. Other temperatures are nearly unchecked, and the cold values can be much lower still, as Si₃N₄'s was at 100 K.", "cautions": ["Some of these results are doubtful; see the notes after them."], "at_300_k_w_per_m_k": 0.809, "along_x_y_and_z_at_300_k_w_per_m_k": [0.817, 0.685, 0.925], "by_temperature_w_per_m_k": {"100 K": 0.448, "150 K": 0.591, "200 K": 0.687, "250 K": 0.756, "300 K": 0.809, "400 K": 0.884, "500 K": 0.932, "600 K": 0.965}, "notes_on_the_results": {"cautions": ["In this cell, some interpolated modes away from Γ are imaginary, and are left out."]}}, "dielectric_response": {"method": "Perturbation theory in r²SCAN+rVV10 by our DFT code, on a shifted 2×2×2 mesh, with the ions' part from the harmonic modes at Γ. One soft mode can dominate that part in a cell.", "known_error": "These weren't themselves checked against measurements. In 356 oxide cells both constants were a median 2% above those of a method in VASP, whose static constant erred by about 25% against measured oxides. That one was 1.6 to 1.8 times too high for five of nine films with much La or Zr, and only 0.4 to 0.6 of the four highest measured constants, those of Nb₂O₅, SrTa₂O₆, LaLuO₃ and a bismuth borate.", "electronic_dielectric_constant": 2.23, "static_dielectric_constant": 4.13, "mean_born_charges_e": {"B": 2.24, "Ge": 3.2, "Li": 1.02, "O": -1.6, "Si": 3.23}}, "run_times": ["r²SCAN+rVV10 relaxation, perturbation theory with a field and Allen–Feldman sums in our DFT code (99 atoms): 398 s on 16 vCPUs (AMD EPYC)."]}